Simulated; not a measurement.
{"series": "Ru(cyclo[C(CHCH3)CHCHCHCH])(EtCp)* (EtCp is ethylcyclopentadienyl, C7H9), on the clean faces of conductors", "what_changes": "the face", "about": "These values are gathered from the members' own records, and the series may have further members that aren't given here. A pair of members is compared in the methods that have both. The methods disagree on it if two put it in opposite orders, each by more than any stated margin, and it's otherwise too close to tell if one is within that margin. Signs are counted likewise. A percentage is null where the mean size is within the margin. Agreement between methods doesn't show that they're right.", "quantities": [{"quantity": "the energy of Ru(solid) + 14 CH4(g) → Ru(cyclo[C(CHCH3)CHCHCHCH])(EtCp)* + 19.5 H2(g), in eV", "methods_and_checks": ["Plane-wave PAW DFT. rev-vdW-DF2 made the structures and vibrations, from starts that learned potentials proposed, and r²SCAN+rVV10, optB88-vdW and RPBE are single points on those structures. optB88-vdW is close kin to rev-vdW-DF2, so their agreement shows little, and RPBE has no dispersion, so it binds large fragments too weakly. A star marks what is adsorbed. Each fragment is alone in its cell on a clean face, where a film that grows is crowded and rough. Energies are electronic, with no zero-point energy unless they say so. Against 9 binding energies of H, O and small molecules on Ru, Rh and Ir, derived from measurements, the mean absolute error was 0.33 eV (29% of the mean size) in rev-vdW-DF2, 0.49 (43%) in r²SCAN+rVV10, 0.33 (29%) in optB88-vdW and 0.29 (25%) in RPBE. In rev-vdW-DF2, all of them were too strong. RPBE's error is mostly that of NH₃ and two alkanes, which it binds too weakly or not at all. In rev-vdW-DF2, 7 differences between them of over 0.2 eV (0.61 on average) were 25% off, and 100% had the right sign. So rev-vdW-DF2 missed our pass mark (0.2 eV and 25%, with differences under 50% off and 85% right in sign). Trends between faces are barely tested. No measured case had a halogen, a precursor or a large ligand, or was on Mo or a compound. In all 26 whole reactions that were checked against tabulated enthalpies (of metal halides, carbonyls and RuO₄), all four methods put the way from the gaseous precursor to the film too far uphill, by a mean 1.6 to 1.9 eV a molecule (47% to 57% of the mean size). Their spread doesn't show this error, and how it's shared among the steps is unknown."], "members": [{"member": "CsCl-type RuSi(110)", "rev-vdW-DF2": 13.7, "r²SCAN+rVV10": 15.33, "optB88-vdW": 13.66, "RPBE": 18.24}, {"member": "Ru(0001)", "note": "It has a ring that lies on the slab, and holds its Ru by only one carbon, so it's well on the way to splitting.", "rev-vdW-DF2": 11.26, "r²SCAN+rVV10": 12.53, "optB88-vdW": 11.36, "RPBE": 16.14}, {"member": "Ru(10-11)", "note": "It has a ring that lies on the slab, and holds its Ru by only one carbon, so it's well on the way to splitting.", "rev-vdW-DF2": 10.18, "r²SCAN+rVV10": 11.37, "optB88-vdW": 10.35, "RPBE": 15.49}, {"member": "RuAl(100)", "rev-vdW-DF2": 12.61, "r²SCAN+rVV10": 14.55, "optB88-vdW": 12.43, "RPBE": 16.37}], "agreement": {"margin": 0.05, "all methods but RPBE": {"on_each_member's_sign": {"agree": 4, "disagree": 0}, "on_each_pair's_order": {"agree": 6, "disagree": 0}}, "all methods": {"on_each_member's_sign": {"agree": 4, "disagree": 0}, "on_each_pair's_order": {"agree": 6, "disagree": 0}}, "r²SCAN+rVV10 against rev-vdW-DF2": {"on_each_member's_sign": {"agree": 4, "disagree": 0}, "on_each_pair's_order": {"agree": 6, "disagree": 0}, "mean_difference": 1.51, "mean_absolute_difference_as_percent_of_the_mean_size": 12.6, "mean_absolute_difference_in_changes_between_members_as_percent_of_their_mean_size": 21.9}, "optB88-vdW against rev-vdW-DF2": {"on_each_member's_sign": {"agree": 4, "disagree": 0}, "on_each_pair's_order": {"agree": 6, "disagree": 0}, "mean_difference": 0.0125, "mean_absolute_difference_as_percent_of_the_mean_size": 1.0, "mean_absolute_difference_in_changes_between_members_as_percent_of_their_mean_size": 10.0}, "RPBE against rev-vdW-DF2": {"on_each_member's_sign": {"agree": 4, "disagree": 0}, "on_each_pair's_order": {"agree": 6, "disagree": 0}, "mean_difference": 4.62, "mean_absolute_difference_as_percent_of_the_mean_size": 38.7, "mean_absolute_difference_in_changes_between_members_as_percent_of_their_mean_size": 41.9}}}]}